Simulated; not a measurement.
{"formula": "YFeIrSi2", "space_group": "I-4m2", "property": "magnetic ground state among collinear orders", "method": {"name": "r²SCAN", "program": "dft", "known_error": "On metals of V to Ni other than oxides and halides in our tests, it told rightly whether a magnet has a net moment or is an antiferromagnet in 82 of 96, made strong magnets' net moments 14% too large on average, and gave moments to 13 of 22 that have no magnetic order. Its competing phases and elements may have used any of our builds. Put on one zero, their energies agreed within 0.13 meV per atom in nine of ten, but about one magnetic run in fifty ended in another state."}, "notes": ["The moments are spins alone, and a site's is that within a sphere whose radius is about 0.4 of its atom's shortest bond.", "The values with spin–orbit coupling rest on a further run, with no atom moved and the spins started along c. All the others leave it out.", "r²SCAN puts the magnetic metals Cr, Fe and Co too low in energy beside many of their compounds, so one that has been made can seem unstable, most of all where that element is among its competing phases.", "Plain r²SCAN's moments in the antiferromagnetic metals that we tested were about right where the measured ones are large, but 1 to 2 μB too high where those are about 2 μB or less. Plain r²SCAN also gives moments, small or large, to many metals that have no magnetic order."], "structure": {"cell": {"a": 4.016, "c": 9.793}, "sites": [["Y", "2a", 0, 0, 0], ["Fe", "2c", 0, 0.5, 0.25], ["Ir", "2d", 0, 0.5, 0.75], ["Si", "4e", 0, 0, 0.3736]], "relaxed_in": "r²SCAN", "starting_structure": "a calculated one from the Open Quantum Materials Database"}, "values": {"magnetic_order": "antiferromagnetic", "kind_of_order_is_decided_in_this_method": true, "net_moment_μB_per_formula_unit": 0.0, "site_moments_μB": {"Fe": [1.46, -1.46], "Si": [0.03, -0.03, 0.0]}, "with_spin_orbit": {"sizes_of_spin_moments_μB": {"Fe": 1.41}}, "without_it_on_the_same_k_points": {"sizes_of_spin_moments_μB": {"Fe": 1.43}}}, "ground_state": {"method": "r²SCAN", "program": "dft", "energy_above_hull_meV_per_atom": 11}, "notes_on_the_results": {"notes": ["Spins are opposed in half of the Fe–Fe pairs at 4.02 Å and in half at 5.66 Å. The spins form alternating (101) layers, 3.7 Å apart.", "This is the lowest state found from seven collinear starts. With the two compared states relaxed and with the full k-points, this state lies 27 meV per Fe below the state without moments."]}}